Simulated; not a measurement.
{"formula": "Na2YCdF8", "space_group": "Pmmm", "property": "relaxed structure and formation energy", "method": {"name": "r²SCAN", "program": "dft", "known_error": "On oxides and halides in our tests, it missed measured formation enthalpies by 0.07 eV per atom and volumes by 1% on average. Its competing phases and elements may have used any of our builds. Put on one zero, their energies agreed within 0.13 meV per atom in nine of ten, but about one magnetic run in fifty ended in another state."}, "notes": ["A learned potential took the relaxation's first steps, and DFT finished it. No distortion of lower symmetry was looked for, except any that an order of spins or orbitals brings, so the crystal may be unstable against one.", "The hull is built from a list of measured and predicted phases of these elements, in the same method. Most of those were relaxed by a learned potential and then loosely by DFT, which in a few left the potential's cell as it was.", "In our tests the cohesive energies of 22 transition metals missed by 0.4 eV per atom on average, and a compound carries its elements' errors in proportion.", "The states at the Fermi level are averaged over about 0.1 eV.", "A label such as F1 counts that element's sites, in the structure's order.", "The formation energy is relative to bcc Na, hcp Y (ferromagnetic in r²SCAN, unlike the real metal; the moments lower that metal by about 40 meV per Y atom), hcp Cd and F₂ molecules.", "Our list of phases has no other structure of this formula, so none was compared.", "r²SCAN can give a metal moments that are too large, or that the real one lacks, and can choose the wrong order."], "caution": "Some of these results are doubtful; see the notes after them.", "structure": {"cell": {"a": 3.771, "b": 5.398, "c": 7.609}, "sites": [["Na", "2q", 0, 0, 0.253], ["Y", "1f", 0.5, 0.5, 0], ["Cd", "1h", 0.5, 0.5, 0.5], ["F", "2m", 0, 0.2645, 0], ["F", "2n", 0, 0.2649, 0.5], ["F", "4v", 0.5, 0.2634, 0.2472]], "relaxed_in": "r²SCAN", "before_relaxation": {"source": "a calculated one from the Alexandria database", "space_group": "Pmmm", "cell": {"a": 3.839, "b": 5.536, "c": 7.751}, "sites": [["Na", "2q", 0, 0, 0.2539], ["Y", "1f", 0.5, 0.5, 0], ["Cd", "1h", 0.5, 0.5, 0.5], ["F", "2m", 0, 0.2681, 0], ["F", "2n", 0, 0.2631, 0.5], ["F", "4v", 0.5, 0.2648, 0.2428]]}}, "values": {"formation_energy_eV_per_atom": -3.069, "energy_above_hull_meV_per_atom": 56, "cohesive_energy_eV_per_atom": 4.27, "band_gap_eV": 0.0, "states_at_fermi_level_per_eV_per_atom": 0.62, "unenhanced_sommerfeld_coefficient_mJ_per_K2_per_mol_of_atoms": 1.45, "density_g_per_cm3": 4.28, "volume_Å3_per_atom": 12.9, "magnetic_order": "ferromagnetic", "kind_of_order_is_decided_in_this_method": false, "net_moment_μB_per_formula_unit": 1.0, "dimensions_of_bonding": 3, "is_polar": false, "nearest_neighbours_Å": {"Cd–F": 2.27, "Y–F": 2.27, "Na–F": 2.36}, "neighbours": {"Na": "8 F (6 at 2.36 and 2 at 2.40 Å) [NaF₈ cube]", "Y": "8 F at 2.27 Å [YF₈ cube]", "Cd": "8 F (4 at 2.27 and 4 at 2.31 Å) [CdF₈ cube]", "F1": "2 Y at 2.27 Å and 2 Na at 2.40 Å", "F2": "2 Cd at 2.27 Å and 2 Na at 2.36 Å", "F3": "1 Y at 2.27 Å, 1 Cd at 2.31 Å and 2 Na at 2.36 Å"}, "shortest_distances_of_other_pairs_Å": {"Na–Na": 3.76, "Y–Y": 3.77, "Cd–Cd": 3.77, "Na–Cd": 3.79, "Y–Cd": 3.8, "Na–Y": 3.81}, "lowest_mixture_of_other_formulas": [{"formula": "NaYF4", "space_group": "P3", "share_of_atoms": 0.5, "formation_energy_eV_per_atom": -4.011, "structure_is_from": "the Materials Project"}, {"formula": "CdF2", "space_group": "Fm-3m", "share_of_atoms": 0.25, "formation_energy_eV_per_atom": -2.495, "structure_is_from": "the Materials Project"}, {"formula": "NaF", "space_group": "Fm-3m", "share_of_atoms": 0.167, "formation_energy_eV_per_atom": -2.951, "structure_is_from": "the Materials Project"}, {"formula": "F2", "space_group": "C2/c", "share_of_atoms": 0.083, "formation_energy_eV_per_atom": -0.048, "structure_is_from": "the Materials Project"}], "energy_above_that_mixture_meV_per_atom": 56}, "notes_on_the_results": {"notes": ["Through its 8 F, Na shares edges with 4 Na, 4 Y and 4 Cd. Through its 8 F, Y shares edges with 8 Na, 2 Y and 2 Cd. Through its 8 F, Cd shares edges with 8 Na, 2 Y and 2 Cd.", "The magnetic order is undecided, since the lowest states are too close to rank with confidence.", "Its Fermi level lies about 0.2 eV below a gap of about 6.0 eV, with 1 hole between them for every 12 atoms. The crystal's carriers and moments are those of holes in its anions' p bands. A functional without exact exchange spreads such holes too far, and so can a hybrid on the same symmetric structure. A real crystal would probably trap them, on single anions or in bonds between two, and not be a magnetic metal."]}, "run_times": {"relaxation_and_ground_state": ["The learned potential PET-MAD, first guess at the structure, which DFT may not use (12 atoms): 10 s on 4 vCPUs (Intel Xeon).", "r²SCAN single point, 8 runs (12 atoms): from 8 s (120 k-points, light settings) to 20 s (120 k-points, spin-polarised, light settings) on 4 vCPUs (Intel Xeon), summing to 1.7 min.", "r²SCAN single point, 18 runs (spin-polarised): from 10 s (24 atoms, 60 k-points, light settings) to 50 s (24 atoms, 336 k-points) on 16 vCPUs, summing to 5.9 min.", "r²SCAN relaxation, 3 runs (spin-polarised): from 22 s (12 atoms, 240 k-points, 7 steps) to 55 s (24 atoms, 336 k-points, 7 steps) on 16 vCPUs, summing to 1.9 min.", "r²SCAN single point with band energies, 2 runs (12 atoms, 672 k-points, spin-polarised): 20 s (bands at 8 k-points) and 25 s (bands at 250 k-points) on 16 vCPUs (Intel Xeon).", "Together these used 2.4 vCPU-hours."]}}